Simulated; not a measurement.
{"formula": "Al4SnS7", "space_group": "Pc", "property": "band gap under pressure", "method": {"name": "r²SCAN, from cells of slightly less and more volume with the shape and atoms relaxed, at 0 K", "program": "dft", "known_error": "In our tests of r²SCAN on nine mostly stiff crystals without moments, the gap's dE/d ln V was on average 1.0 eV from the measured one and its dE/dP 7 meV per GPa, though a soft crystal's error per GPa can be many times that."}, "notes": ["The slopes leave out spin–orbit coupling, which can change them.", "The remaining notes are on the crystal's structure and ground state.", "The gap in r²SCAN is typically 20 to 30% too narrow, by our tests."], "caution": "Some of these results are doubtful; see the notes after them.", "structure": {"cell": {"a": 7.304, "b": 6.405, "c": 12.457, "beta": 106.12}, "sites": [["Al", "2a", 0, 0.0602, 0], ["Al", "2a", 0.249, 0.424, 0.5068], ["Al", "2a", 0.3688, 0.2471, 0.2401], ["Al", "2a", 0.5043, 0.0725, 0.0016], ["Sn", "2a", 0.8462, 0.3676, 0.1958], ["S", "2a", 0.0922, 0.0666, 0.1895], ["S", "2a", 0.2184, 0.2433, 0.9328], ["S", "2a", 0.3605, 0.423, 0.6901], ["S", "2a", 0.47, 0.2592, 0.4339], ["S", "2a", 0.5983, 0.0612, 0.1912], ["S", "2a", 0.7328, 0.2526, 0.9565], ["S", "2a", 0.9667, 0.2685, 0.4374]], "relaxed_in": "r²SCAN", "starting_structure": "a guess, made by putting other elements into another crystal's structure, and relaxing or resizing it with learned potentials"}, "values": {"gap_slope_with_pressure_meV_per_GPa": -9.3, "gap_slope_with_log_volume_eV": 0.32, "least_direct_gap_slope_with_log_volume_eV": null, "hydrostatic_bulk_modulus_GPa": 34.3}, "ground_state": {"method": "r²SCAN", "program": "dft", "energy_above_hull_meV_per_atom": 0, "band_gap_eV": 3.23, "band_gap_with_spin_orbit_eV": 3.2, "magnetic_order": "none"}, "notes_on_the_results": {"notes": ["With 2% less and more volume (steps of 0.02 in ln V), and the shape and atoms relaxed, the pressure changes by +0.72 and −0.65 GPa, which is a bulk modulus of 34.3 GPa. Each 1% of volume changes a by 0.28%, b by 0.35% and c by 0.32%, and the angles too.", "The r²SCAN gap changes by −10 meV when squeezed and by +3 meV when stretched, so dE/d ln V is 0.32 eV and dE/dP is −9.3 meV per GPa. The two sides differ, so that slope is rough.", "The least direct gap changes by −2 meV when squeezed and by −24 meV when stretched. Those make no single slope. The squeezed side alone gives a dE/d ln V of 0.12 eV and the stretched side −1.19, and neither counts as a result.", "A slope of under 1 eV in the volume is within the method's error, so even its sign is unsure."]}, "run_times": {"this_property": ["r²SCAN relaxation in a fixed cell, 7 runs (24 atoms, 72 k-points): from 28 s (1 step) to 82 s (8 steps) on 16 vCPUs (AMD EPYC), summing to 6.4 min.", "r²SCAN single point with band energies, 3 runs (24 atoms, bands at 39 k-points): from 16 s (18 k-points) to 20 s (24 k-points) on 16 vCPUs (AMD EPYC), summing to 53 s.", "Together these used 1.9 vCPU-hours."]}}